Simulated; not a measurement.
{"formula": "C28H32N2O4S4", "space_group": "P-1", "property": "orbital make-up of the electronic states", "method": {"name": "r²SCAN+rVV10, with Löwdin's projections of the states", "program": "our DFT code", "known_error": "In our tests on 61 crystals, our DFT code and VASP agreed within 0.05 eV on a centre and 1 point on a share nine times in ten, but another choice of orbitals often changes a share by 10 to 60% of itself, and typically moves a centre by 0.1 eV, or by 0.3 for an early metal's d and 0.7 for a metal's p."}, "notes": ["Our DFT code projects the states on free atoms' orbitals, made orthogonal by Löwdin's method, and our own script averages over energy, so counts and shares are approximate.", "A shell's centre is the mean energy of the middle 80% of its filled states, over all its element's atoms, and its marks are the means around their 10% and 90% points. Its count includes its share of the bonds, so a formally empty shell has one too.", "What a shell has below the lowest energy that is counted, as in the 2s bands of N, O and F, is left out, so its count can be short.", "Energies are from the valence-band top, and states are counted down to −12 eV. A shell may have gaps between its marks, so its centre is a mean and needn't be a level. Weight in a distant band can pull a mark far out, and the centre too.", "The shares of the highest filled and the lowest empty state are means over any states that are degenerate with them. Those within 0.3 eV can differ, since a flatter band nearby can outweigh that state.", "The rest of the states lies in shells that aren't named, such as most elements' outer s, or in no orbital, as between the atoms.", "The remaining notes are on the crystal's structure and ground state.", "In a crystal of molecules, the gap in r²SCAN+rVV10 was typically 35 to 45% narrower than by G₀W₀ in our tests."], "values": {"filled_shells": {"C 2p": {"electrons_per_atom": 2.9, "centre_eV": -4.84, "lower_mark_eV": -9.2, "upper_mark_eV": -1.4}, "H 1s": {"electrons_per_atom": 0.7, "centre_eV": -5.32, "lower_mark_eV": -9.7, "upper_mark_eV": -2.5}, "O 2p": {"electrons_per_atom": 4.8, "centre_eV": -3.69, "lower_mark_eV": -7.0, "upper_mark_eV": -1.7}, "N 2p": {"electrons_per_atom": 3.4, "centre_eV": -4.32, "lower_mark_eV": -9.3, "upper_mark_eV": -0.5}, "S 3p": {"electrons_per_atom": 2.8, "centre_eV": -3.39, "lower_mark_eV": -8.5, "upper_mark_eV": -0.1}}, "shares_within_0.3_eV_of_the_valence_band_top_percent": {"S 3p": 70, "C 2p": 13, "N 2p": 7, "H 1s": 5, "O 2p": 3, "the rest": 2}, "shares_within_0.3_eV_of_the_conduction_band_bottom_percent": {"C 2p": 83, "S 3p": 5, "O 2p": 3, "H 1s": 1, "N 2p": 1, "the rest": 7}, "shares_of_the_highest_filled_state_percent": {"S 3p": 59, "C 2p": 19, "N 2p": 11, "H 1s": 6, "O 2p": 4, "the rest": 2}, "shares_of_the_lowest_empty_state_percent": {"C 2p": 85, "S 3p": 3, "O 2p": 2, "N 2p": 1, "H 1s": 1, "the rest": 8}}, "structure": {"cell": {"a": 8.278, "b": 8.675, "c": 10.415, "alpha": 70.87, "beta": 67.74, "gamma": 76.7}, "sites": [["C", "2i", -0.0035, 0.0927, 0.2447], ["C", "2i", 0.0038, 0.0451, 0.1159], ["C", "2i", 0.0065, 0.1177, 0.871], ["C", "2i", 0.0122, 0.1622, 0.9855], ["C", "2i", 0.2785, 0.3913, 0.2425], ["C", "2i", 0.307, 0.1681, 0.1407], ["C", "2i", 0.3335, 0.5113, 0.2727], ["C", "2i", 0.3621, 0.951, 0.3916], ["C", "2i", 0.3613, 0.2447, 0.5975], ["C", "2i", 0.3933, 0.2891, 0.16], ["C", "2i", 0.3698, 0.5785, 0.8643], ["C", "2i", 0.4399, 0.7853, 0.4675], ["C", "2i", 0.4281, 0.6962, 0.8947], ["C", "2i", 0.5125, 0.524, 0.2185], ["H", "2i", 0.0107, 0.2104, 0.7706], ["H", "2i", 0.0212, 0.9826, 0.3274], ["H", "2i", 0.0222, 0.2894, 0.9725], ["H", "2i", 0.1354, 0.8469, 0.709], ["H", "2i", 0.2406, 0.5905, 0.3368], ["H", "2i", 0.2214, 0.9752, 0.4471], ["H", "2i", 0.2308, 0.5656, 0.9046], ["H", "2i", 0.2981, 0.1575, 0.5821], ["H", "2i", 0.3372, 0.1786, 0.0264], ["H", "2i", 0.3083, 0.3682, 0.5499], ["H", "2i", 0.3199, 0.2289, 0.7132], ["H", "2i", 0.3369, 0.7761, 0.9587], ["H", "2i", 0.3768, 0.687, 0.4681], ["H", "2i", 0.4042, 0.7823, 0.5809], ["H", "2i", 0.4278, 0.0497, 0.3867], ["H", "2i", 0.4373, 0.3868, 0.7587], ["O", "2i", 0.0039, 0.264, 0.4567], ["O", "2i", 0.0561, 0.5209, 0.7458], ["N", "2i", 0.1185, 0.2103, 0.2061], ["S", "2i", 0.0634, 0.3432, 0.3036], ["S", "2i", 0.3926, 0.955, 0.2081]], "relaxed_in": "r²SCAN+rVV10", "starting_structure": "a measured one from the Crystallography Open Database"}, "ground_state": {"method": "r²SCAN+rVV10", "program": "our DFT code", "energy_above_hull_meV_per_atom": 188, "magnetic_order": "none"}, "notes_on_the_results": {"notes": ["The remaining notes are on the crystal's structure and ground state.", "Its volume ends 7% smaller than in the measured structure from which it began. The calculation leaves out thermal and zero-point expansion."]}, "run_times": {"this_property": ["Our DFT code, r²SCAN+rVV10 single point with density of states (70 atoms, 36 k-points, 336-point k-mesh for the density of states): 3.2 min on 16 vCPUs (AMD EPYC)."]}}